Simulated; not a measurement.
{"property": "XPS core-level shifts at a defect", "host": "silicon", "formula": "Si", "space_group": "Fd-3m", "defect": "Pt on a site of Si next to an interstitial Na", "symbol": "Pt_Si–Na_i(-1)", "charge": -1, "series": ["Core-level shifts of Na in silicon", "Core-level shifts of the host's atoms around a guest on a site of Si next to an interstitial Na in silicon"], "method": "Every value is calculated by DFT, and not measured, in the plane-wave PAW program VASP 6.6.1. The cell has 216 sites, on a lattice from r²SCAN in our DFT code, with one mean-value k-point, a cutoff of 320 eV, a finer grid for the density than usual and the PAW files Na_pv, Pt and Si_GW. The start is the lowest state of this charge in an earlier search of many sites, shapes and spins, in r²SCAN and HSE06. Its relaxation is in the meta-GGA r²SCAN, as a closed shell. That state's bonds, charges and core levels are used to choose at most three atoms, within 5.5 Å of the defect. On that structure, r²SCAN, the screened hybrid HSE06 and the GGA PBEsol give each one's binding energy as the difference of two total energies (ΔSCF), without and with a whole core hole. Its electron leaves the cell, the valence electrons relax, and the atoms and the other core electrons are held. The hole has no spin, and there is no spin–orbit coupling. Such an energy holds a constant of the PAW file, so only its shift is given, from a reference in the same supercell. Our own code aligns each cell with the perfect one by its far atoms' core levels, and takes out the potential of a charged defect's images, as Kumagai and Oba's point charges (Phys. Rev. B 89, 195205) in the crystal's calculated static permittivity. The warm-ups start from neutral atoms' density, which in a charged cell draws a harmless warning from VASP's mixer (BRMIX).", "definitions": "A positive shift is to a higher binding energy. It's that between two peaks of one sample, with one Fermi level, in the limit of few defects. A defect that moves the Fermi level also moves all the peaks together, which isn't counted. A charged defect's own potential is counted, with no screening by free carriers or by a nearby defect of the other sign. The initial-state part is from the Kohn–Sham core level in the ground state, and the screening part is the rest, which is negative where the electrons screen the hole better than at the reference. The final state is the one that an SCF with a closed shell reached, and there are no satellites, widths or intensities. Few atoms lie beside a dilute defect, so a shift doesn't show that its peak could be seen. A small v is a vacancy.", "lab_check": "This method missed its lab check, whose mark was a mean miss of 25%. On 36 shifts of a host's atom with one or two known bonds changed, r²SCAN's mean miss was 0.63 eV, or 56% of the measured shifts' mean size (59% in HSE06 and 52% in PBEsol). Of the 34 that were measured at 0.3 eV or more, it gave 33 the right sign and 1 almost no shift, but it gave the smaller shift of Si–H in silicon the wrong sign. All are lines of O, C, Si, Ge or As, so no metal's line was checked, and none was measured at a lone defect in a bulk crystal. They are of the same bond at a surface, at an interface or in a film, where its strain, screening and charge differ. Our shift was too large in 13 of the 14 where our defect was charged (mostly O–H), and too small in 15 of the 22 where it was neutral. On 6 shifts between two forms of a guest, mostly in heavily doped or implanted samples, r²SCAN's mean miss was 2.55 eV (89%), with every sign right. Most of that miss is from two shifts in SiO₂ between forms of opposite charge, which it made about 2.5 times too large.", "known_error": "In our tests in r²SCAN, a cell about twice as large moved 35 shifts at 16 charged defects by a mean 0.02 eV (1.5% of their mean size) and at most 0.08, and 12 shifts at 6 neutral ones by a mean 0.04 eV (6%) and at most 0.15, at a deep defect in silicon. A cutoff of 600 eV with harder PAW files for the light elements moved 20 shifts by a mean 0.01 eV (0.7%). Like atoms' core levels in the perfect cells differ by up to 0.04 eV, and mostly by under 0.01, so a shift of under 0.1 eV means little. Searching 61 defects again, with three times the random moves, found a lower state at 7 of their 183 stable charges (4%).", "notes": ["In the search for starts, another spin was too close to this closed shell to tell which is lower.", "Of the reference Pt_Si(0): In the search for starts, another spin was too close to this closed shell to tell which is lower.", "With one k-point, atoms that should be alike beside a deep defect in silicon can differ in their places and shifts, and the most shifted of them is the one given. ", "In our tests on a few gas molecules, the frozen core of this PAW file for Si made Si 2p shifts about 10% larger than all-electron ΔSCF's in PySCF with bonds to F or Cl, and about 20% with bonds to O."], "lines": [{"line": "Pt 4f", "atom": "Pt1", "which": "the defect's own Pt", "neighbours_in_r²SCAN": "4 Si at 2.30 to 2.36 Å and 1 Na at 2.67 Å", "against": "the line of Pt_Si(0) in the same crystal", "no_value": {"r²SCAN": "Its reference gave no value. With the core hole, the far atoms feel about half of the usual charge or less, by a rough test of ours. So unless a filled defect level is only polarised, the valence band may have given the defect much of an electron, leaving a hole spread over the cell, whose energy this cell can't give."}}, {"line": "Na 1s", "atom": "Na2", "which": "the defect's own Na", "neighbours_in_r²SCAN": "9 Si at 2.51 to 2.85 Å and 1 Pt at 2.67 Å", "against": "the line of Na_i(+1) in the same crystal", "shift_eV": {"r²SCAN": -0.86, "HSE06": -0.87, "PBEsol": -0.83}, "agreement_between_methods": "The three methods agree on the sign. They span 0.04 eV, or 5% of their mean size.", "parts_in_r²SCAN_eV": {"initial_state": -0.85, "screening": -0.01}, "alignment_and_images_included_in_r²SCAN_eV": -0.42, "reference_sites_in_r²SCAN": [{"neighbours": "10 Si at 2.50 to 2.78 Å"}]}, {"line": "Si 2p", "atom": "Si6", "which": "the Si whose bonds the defect changes most, or one of several such, which is on or near a site of its own, 2.4 Å from the nearest part of the defect", "neighbours_in_r²SCAN": "3 Si at 2.28 to 2.48 Å, 1 Pt at 2.36 Å and 1 Na at 2.54 Å", "against": "the line of Si in the perfect crystal", "shift_eV": {"r²SCAN": -0.55, "HSE06": -0.54, "PBEsol": -0.49}, "agreement_between_methods": "The three methods agree on the sign. They span 0.06 eV, or 11% of their mean size.", "parts_in_r²SCAN_eV": {"initial_state": -0.41, "screening": -0.14}, "alignment_and_images_included_in_r²SCAN_eV": -0.18, "reference_sites_in_r²SCAN": [{"neighbours": "4 Si at 2.36 Å"}]}], "structure_in_r²SCAN": {"shape": "One Pt lies on a 4-fold site of Si, with 4 Si at 2.30 to 2.36 Å and 1 Na at 2.67 Å. One Na lies between the sites, with 9 Si at 2.51 to 2.85 Å and 1 Pt at 2.67 Å. Those two atoms are 2.67 Å apart.", "largest_force_eV_per_Å": 0.03, "triplet_above_the_closed_shell_at_this_structure_and_k_point_eV": 0.41, "references": {"Na_i(+1)": "One Na lies between the sites, with 10 Si at 2.50 to 2.78 Å.", "Pt_Si(0)": "One Pt lies on a 4-fold site of Si, with 4 Si at 2.33 to 2.35 Å."}, "primitive_cell_Å": ["0.0000 2.7221 -2.7221", "-2.7221 -2.7221 0.0000", "0.0000 2.7221 2.7221"], "supercell_matrix": [[-3, -6, -3], [-3, 0, 3], [-3, 0, -3]], "nearest_image_Å": 16.3}, "run_times": ["r²SCAN relaxation in VASP, with core levels and a triplet's single point, 3 runs (216 to 217 atoms): 602 to 1,593 s each on 16 vCPUs (AMD EPYC).", "r²SCAN relaxation of the perfect cell in VASP, with core levels (216 atoms): 389 s on 16 vCPUs (AMD EPYC).", "r²SCAN single point in VASP, and its Bader charges in critic2 (216 atoms): 1,097 s on 16 vCPUs (AMD EPYC).", "r²SCAN single points without a core hole and with each, in VASP, from a semilocal warm-up, 4 runs (216 to 217 atoms): 454 to 1,586 s each on 16 vCPUs (AMD EPYC).", "HSE06 single point without a core hole, in VASP, from a semilocal warm-up, 3 runs (216 to 217 atoms): 643 to 1,761 s each on 16 vCPUs (AMD EPYC, Intel Xeon).", "HSE06 single point with a core hole, in VASP, from a semilocal warm-up, 4 runs (216 to 217 atoms): 1,103 to 1,526 s each on 16 vCPUs (AMD EPYC).", "PBEsol single points without a core hole and with each, in VASP, from a semilocal warm-up, 3 runs (216 to 217 atoms): 262 to 1,143 s each on 16 vCPUs (AMD EPYC).", "PBEsol single point without a core hole, in VASP, from a semilocal warm-up (216 atoms): 176 s on 16 vCPUs (AMD EPYC)."]}